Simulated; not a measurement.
{"formula": "InPuO4(OH)2", "space_group": "P-1", "property": "effective masses", "method": {"name": "r²SCAN without spin–orbit coupling or phonons, as the bare bands' conductivity masses, averaged over each edge's carriers at 300 K", "program": "The DFT code and BoltzTraP2 26.3.1", "known_error": "We have no test on magnets or on bands as narrow as its electrons', whose masses depend strongly on the functional, and whose real carriers often hop as small polarons."}, "notes": ["A carrier's mass is the harmonic mean over directions.", "The distance to the next band is the least at one k-point, among the states within 0.1 eV of the edge.", "The moments are held in their order, which a real crystal may have lost at 300 K. Another order, even of nearly the same energy, can halve or double a heavy mass.", "In reality an actinide's 5f bands are much changed by spin–orbit coupling and by correlation, which are left out, so the figures for any edge that is made of them are only a rough guide.", "The remaining notes are on the crystal's structure and ground state.", "A partly filled 5f shell has several states in r²SCAN, and a calculation can end in one that is up to 0.1 eV per atom above the lowest, with another gap and another ranking of the magnetic orders.", "r²SCAN puts the filled 5f levels of plutonium too high and the empty ones too low, so the real gap may be much wider than r²SCAN's, as it was by 1.5 to 2 eV in our tests of three dioxides.", "With spin–orbit coupling a gap in r²SCAN is usually too narrow, so it needn't be nearer the real one than the gap without.", "r²SCAN can choose the wrong magnetic order, or give one to a crystal that really has none."], "caution": "Some of these results are doubtful; see the notes after them.", "structure": {"cell": {"a": 5.045, "b": 5.172, "c": 5.661, "alpha": 62.98, "beta": 67.63, "gamma": 64.58}, "sites": [["In", "1a", 0, 0, 0], ["Pu", "1h", 0.5, 0.5, 0.5], ["O", "2i", 0.0808, 0.7575, 0.7566], ["O", "2i", 0.2665, 0.5808, 0.2688], ["O", "2i", 0.3993, 0.1394, 0.7311], ["H", "2i", 0.1044, 0.256, 0.2444]], "relaxed_in": "r²SCAN", "starting_structure": "a calculated one from the Alexandria database"}, "values": {"electron_mass_mₑ": 8.8, "electron_masses_by_direction_mₑ": {"at 9° from [1−10]": 5.8, "at 13° from [11−1]": 11, "at 3° from c": 12}, "electron_density_of_states_mass_mₑ": 6.0, "effective_density_of_conduction_states_at_300_K_per_cm3": 3.7e+20, "distance_to_the_next_conduction_band_of_its_spin_eV": 0.04, "hole_mass_mₑ": 2.9, "hole_masses_by_direction_mₑ": {"at 7° from [01−1]": 1.7, "at 14° from a": 4.3, "at 17° from [011]": 5.0}, "hole_density_of_states_mass_mₑ": 3.2, "effective_density_of_valence_states_at_300_K_per_cm3": 1.4e+20, "distance_to_the_next_valence_band_of_its_spin_eV": 0.18}, "ground_state": {"method": "r²SCAN", "program": "dft", "energy_above_hull_meV_per_atom": 90, "magnetic_order": "antiferromagnetic"}, "notes_on_the_results": {"notes": ["The gap of these bands, 1.78 eV, is well under HSE06's, 3.02, so their edges may be other states than the real ones, or have other shapes.", "The magnetic cell is twice as large as the crystal's primitive cell. That folds the bands, so the next band can be the same one, brought from another wavevector.", "The remaining notes are on the crystal's structure and ground state.", "The ground state's moments on plutonium are the spins alone, without the orbital moments that spin–orbit coupling brings. The real moments on plutonium, and their order, may be quite different, or they may vanish."]}, "run_times": {"this_property": ["r²SCAN single point with band energies, 5 runs (20 atoms, 192 k-points, spin-polarised): from 48 s (bands at 296 k-points) to 2.7 min (bands at 320 k-points) on 16 vCPUs, summing to 9.6 min.", "BoltzTraP2, band interpolation and Boltzmann transport (20 atoms, 18 bands, 633 irreducible k-points): 17 s on 4 vCPUs (AMD EPYC).", "Together these used 2.6 vCPU-hours."]}}